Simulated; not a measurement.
{"subject": "A step of wet etching: the Si–Si bond of Si(OSiH₃)₂(SiH₃)–SiH₃, attacked in water by HO₂⁻, as an oxidant, with 3 further water molecules", "context": "The cluster is a free molecule that stands for one site of silicon under its native oxide, with no lattice to hold it. The etchant is met in the SC-1 clean. Clusters and etchants are crossed systematically, so this needn't be a workable etch, and one step's rate isn't a film's etch rate.", "cluster_smiles": "[SiH3]O[Si:1]([SiH3])(O[SiH3])[SiH3:2]", "etchant_smiles": "[O-:3][OH:4]", "numbered_atoms": "1 is the centre, 2 leaves it, and 3 or an atom like it attacks, and parts from 4. Protons on N, O, S and halogens are free to move, so the names are of the starting forms.", "total_charge": -1, "method": {"search": "A learned potential (OrbMol-v2), with a correction for the solvent that we fitted to DFT, searched at random for the complexes, intermediates and saddles, with protons passing directly or by way of the other molecules. It kept only paths on which the named etchant breaks the named bond, though a water may bind the centre too, and which leave the cluster's other bonds whole. So an attack by another of the molecules, on another bond or on a capping group may be faster. Most of that search ran on a quicker network that we taught to copy the potential, which then refined the lowest. All structures are closed shells, so no path by way of radicals, or of the solid's own electrons and holes, was searched.", "structures_and_vibrations": "B3LYP-D4 in PySCF, in a C-PCM continuum of water with SMD's radii (but at least 2 Å for metals), then converged the lowest candidates, followed each saddle downhill to both its ends by relaxations in short steps, and gave the vibrations, by differences of its forces. Its basis is def2-SVP on H to F, and def2-TZVP on heavier atoms without the main groups' f functions, with diffuse functions on N, chalcogens and halogens. Every structure, vibration and energy here is from DFT or beyond. ", "energies": "Final energies are single points by PySCF, in the def2-TZVPD basis with density fitting, in SMD's continuum of water at 25 °C, with SMD18's radii for Br and I and at least 2 Å for each metal. Elements past Kr have def2's scalar-relativistic core potentials, and there is no other relativity, no spin–orbit coupling and no counterpoise correction. The second continuum is C-PCM, with 1.2 times the van der Waals radii (1.32 Å for H, and at least 2.4 Å for metals) and no surface tensions. The values in a vacuum are on the same structures. There most ions with two or more negative charges don't bind their last electrons, which only the basis holds in. CCSD(T) is a composite estimate of its basis limit in a vacuum, with ωB97M-V's solvation energy added: Hartree–Fock in quadruple zeta, MP2's correlation extrapolated from triple and quadruple zeta (both by PySCF), and Psi4's DLPNO-CCSD(T) less its local MP2 in triple zeta, with its normal cut-offs, but for a tight one on pairs and looser ones on triples. The bases are jun-cc-pV(n+d)Z for H, B to F and Al to Cl, cc-pwCVnZ for the d block, and aug-cc-pwCVnZ less its highest diffuse shell for the heavier p block, with core potentials from Cu on. The d block's outer cores and the heavier p block's d shells are correlated, and other cores are frozen. On 14 small reactions of ours, the local approximation was 0.014 eV (0.6% of their mean size) from canonical CCSD(T) on average, and at most 0.04 eV (3%), and bound every complex a little too weakly.", "charges_and_bond_orders": "Charges, Wiberg's bond orders (both in intrinsic atomic orbitals) and frontier levels are ωB97M-V's in SMD. Atoms are numbered by their lines in that point's own structure, and angles are in degrees.", "free_energies": "A free energy adds to each method's energy the zero-point and thermal terms of a rigid rotor and harmonic oscillator, with Grimme's free-rotor entropy for soft modes, at 1 mol/L. Each state is the lowest arrangement that was found for it, with no symmetry number or entropy of conformers, so values are for one bond. Changes of conformer and of hydrogen bonds, the moves of protons away from an intermediate's centre or within the reactants' and products' complexes, and a metal's uptake of water are all taken to be fast.", "barriers_and_rates": "The barrier is the largest rise in free energy along the path, from the separate reactants, their complex, or any intermediate that is reached before that rise's top. B3LYP-D4, with estimated thermal terms, judges which minima off the path are so reached. But where such a minimum seemed deep enough to raise the barrier, and its way in lay within about 30 kJ/mol of that top, ωB97M-V at 25 °C settles it for all methods. Every method's barrier is along the path that is lowest by ωB97M-V, which needn't be its own lowest. Rates are Eyring's, with no tunnelling or recrossing. The continuum is that of pure water at 25 °C at every temperature, which is a rough stand-in for a hot or concentrated bath, and its own entropy is counted in the energy. Bringing molecules together costs a gas's entropy here, so a barrier from the separate reactants probably grows too fast with temperature, by roughly 15 kJ/mol in 100 K, and these rates give no reliable activation energy."}, "known_errors": "These calculations missed their check against measurements, in every method. On 31 measured rates of molecules in water, ωB97M-V's barriers are 13 kJ/mol (17%) off on average, which is over a hundredfold in rate. It orders 49 of 53 clearly different pairs of molecules' rates rightly, but its differences are about as far off as the measured ones are large. Against 19 etch rates of Si, Ge and their compounds, each taken as one site's barrier, it's 27 kJ/mol (30%) off, and orders only 16 of 21 clear pairs rightly, so it doesn't predict selectivities. Its 22 activation energies are 30 kJ/mol (51%) too low on average. No molecule tested an oxidation, fluoride's attack on Si, or any bond of Si or Ge but Si–O, and nothing tested HfO₂, ZrO₂, a low-k film or any III–V compound but AlN. For Si–Si and Si–H bonds, ωB97M-V's barriers are 4 kJ/mol (5%) off on average against five etch rates of silicon, in baths with no oxidant. In our oxidations by peroxides, ωB97M-V is on average 14 kJ/mol (about 12% of the barrier) above CCSD(T) at 100 highest saddles whose O–O is over 1.7 Å, by up to 49, but on average level with it at 292 shorter ones. So a barrier with a long O–O is probably too high, and its choice between two mechanisms with unlike O–O lengths is unreliable. The products' complex is the lowest oxidised form that was found, which may lie further steps beyond the last saddle. In our own tests, three new searches in place of the one, with an earlier and less thorough way of following them up, moved 102 barriers by 4 kJ/mol (6%) on average, 13 of them by over 10, and by at most 26. Converging and vibrating the structures again in a triple-zeta basis on every atom moved 21 smaller cases' barriers by 1.2 kJ/mol (1.4%) on average, and by at most 4. The forces leave out the grid's response. Adding it, on a finer grid, moved 34 structures' free energies by 0.3 kJ/mol on average (0.4% of a typical barrier), and by at most 3.", "separate_reactants": {"about": "The zero of every level is the cluster alone at 1 mol/L, and the etchant together with its waters at 1 mol/L, each in the continuum. The etchant's waters are arranged as in a further search, for forms with fewer hydrogen bonds, whose softer vibrations lower the free energy. ", "cluster": {"centre": "Si3", "centre's_charge": 1.06, "centre's_neighbours": [{"atoms": "Si3–Si5", "group": "SiH₃, which leaves", "length_ang": 2.352, "bond_order": 0.93, "charge": 0.34}, {"atoms": "Si3–O2", "group": "O(Si)", "length_ang": 1.648, "bond_order": 0.73, "charge": -1.01, "hydrogen_bonds_accepted": 0, "angle_from_the_leaving_atom": 110}, {"atoms": "Si3–Si4", "group": "SiH₃", "length_ang": 2.352, "bond_order": 0.93, "charge": 0.34, "angle_from_the_leaving_atom": 115}, {"atoms": "Si3–O6", "group": "O(Si)", "length_ang": 1.649, "bond_order": 0.73, "charge": -1.01, "hydrogen_bonds_accepted": 0, "angle_from_the_leaving_atom": 107}], "highest_filled_eV": -9.104, "lowest_empty_eV": 0.824}, "etchant_with_its_waters": {"molecules": "HO₂⁻ + 3 H₂O", "highest_filled_eV": -8.871, "imaginary_modes_counted_as_real_per_cm": ["54i"]}}, "mechanism": "oxidation in several steps", "lowest_path_found": [{"point": "the reactants' complex", "molecules": "Si₅H₁₂O₂ + HO₂⁻ + 3 H₂O", "free_energy_at_25_C_kJ_per_mol": {"ωB97M-V": 31.2, "PBE0-D3(BJ)": 37.3, "r²SCAN-D4": 30.2, "LC-ωPBE-D3(BJ)": 38.7, "ωB97M-V in C-PCM": 31.2}, "energy_without_thermal_terms_by_ωB97M-V_kJ_per_mol": -46.8, "centre": "Si3", "centre's_charge": 1.05, "centre's_neighbours": [{"atoms": "Si3–Si7", "group": "SiH₃, which leaves", "length_ang": 2.338, "bond_order": 0.93, "charge": 0.35}, {"atoms": "Si3–O2", "group": "O(Si)", "length_ang": 1.656, "bond_order": 0.71, "charge": -1.0, "hydrogen_bonds_accepted": 0, "angle_from_the_leaving_atom": 110}, {"atoms": "Si3–Si4", "group": "SiH₃", "length_ang": 2.338, "bond_order": 0.93, "charge": 0.36, "angle_from_the_leaving_atom": 119}, {"atoms": "Si3–O5", "group": "O(Si)", "length_ang": 1.683, "bond_order": 0.66, "charge": -1.02, "hydrogen_bonds_accepted": 0, "angle_from_the_leaving_atom": 106}]}, {"point": "held point 1", "what": "No lower saddle was found for this part, in which Si3–O9 forms. In its place this is the structure relaxed with Si7–O9 held apart, from which DFT falls to this part's other end when it's let go. But that descent doesn't close the held bond, and stops with those atoms still 3.10 Å apart.", "force_left_on_that_bond_eV_per_ang": 0.15, "free_energy_at_25_C_kJ_per_mol": {"ωB97M-V": 36.9, "PBE0-D3(BJ)": 42.1, "r²SCAN-D4": 34.5, "LC-ωPBE-D3(BJ)": 43.8, "ωB97M-V in C-PCM": 33.6}, "energy_without_thermal_terms_by_ωB97M-V_kJ_per_mol": -42.5, "centre": "Si3", "centre's_charge": 1.04, "centre's_neighbours": [{"atoms": "Si3–Si7", "group": "SiH₃, which leaves", "length_ang": 2.352, "bond_order": 0.93, "charge": 0.35}, {"atoms": "Si3–O2", "group": "O(Si)", "length_ang": 1.677, "bond_order": 0.67, "charge": -1.01, "hydrogen_bonds_accepted": 0, "angle_from_the_leaving_atom": 103}, {"atoms": "Si3–Si4", "group": "SiH₃", "length_ang": 2.338, "bond_order": 0.93, "charge": 0.35, "angle_from_the_leaving_atom": 119}, {"atoms": "Si3–O5", "group": "O(Si)", "length_ang": 1.672, "bond_order": 0.69, "charge": -0.99, "hydrogen_bonds_accepted": 1, "angle_from_the_leaving_atom": 111}], "other_changing_bonds": [{"atoms": "Si7–O9", "length_ang": 3.365, "bond_order": 0}]}, {"point": "intermediate 1", "what": "an adduct", "molecules": "Si₅H₁₃O₄⁻ + 3 H₂O", "free_energy_at_25_C_kJ_per_mol": {"ωB97M-V": 3.7, "PBE0-D3(BJ)": 11.3, "r²SCAN-D4": 1.7, "LC-ωPBE-D3(BJ)": 15.8, "ωB97M-V in C-PCM": -6.1}, "energy_without_thermal_terms_by_ωB97M-V_kJ_per_mol": -84.5, "centre": "Si3", "centre's_charge": 1.1, "centre's_neighbours": [{"atoms": "Si3–Si7", "group": "SiH₃, which leaves", "length_ang": 2.363, "bond_order": 0.89, "charge": 0.3}, {"atoms": "Si3–O2", "group": "O(Si)", "length_ang": 1.793, "bond_order": 0.48, "charge": -1.03, "hydrogen_bonds_accepted": 0, "angle_from_the_leaving_atom": 93}, {"atoms": "Si3–Si4", "group": "SiH₃", "length_ang": 2.364, "bond_order": 0.87, "charge": 0.3, "angle_from_the_leaving_atom": 128}, {"atoms": "Si3–O5", "group": "O(Si)", "length_ang": 1.71, "bond_order": 0.64, "charge": -0.99, "hydrogen_bonds_accepted": 1, "angle_from_the_leaving_atom": 114}, {"atoms": "Si3–O9", "group": "O(O)", "length_ang": 1.83, "bond_order": 0.5, "charge": -0.54, "hydrogen_bonds_accepted": 1, "angle_from_the_leaving_atom": 92}]}, {"point": "saddle 1", "what": "Between the two ends of its descents, Si7–O8 forms, Si3–Si7 breaks and O8–O9 breaks.", "unstable_mode_per_cm": "373i", "that_mode_mostly_changes": ["O8–O9", "Si7–O8"], "free_energy_at_25_C_kJ_per_mol": {"ωB97M-V": 26.7, "PBE0-D3(BJ)": 22.0, "r²SCAN-D4": -6.8, "LC-ωPBE-D3(BJ)": 50.5, "ωB97M-V in C-PCM": 22.6}, "energy_without_thermal_terms_by_ωB97M-V_kJ_per_mol": -55.1, "centre": "Si3", "centre's_charge": 1.23, "centre's_neighbours": [{"atoms": "Si3–Si7", "group": "SiH₃, which leaves", "length_ang": 2.508, "bond_order": 0.64, "charge": 0.22}, {"atoms": "Si3–O2", "group": "O(Si)", "length_ang": 1.751, "bond_order": 0.52, "charge": -1.01, "hydrogen_bonds_accepted": 2, "angle_from_the_leaving_atom": 166}, {"atoms": "Si3–Si4", "group": "SiH₃", "length_ang": 2.364, "bond_order": 0.86, "charge": 0.25, "angle_from_the_leaving_atom": 92}, {"atoms": "Si3–O5", "group": "O(Si)", "length_ang": 1.676, "bond_order": 0.65, "charge": -1.01, "hydrogen_bonds_accepted": 0, "angle_from_the_leaving_atom": 94}, {"atoms": "Si3–O8", "group": "O(O)", "length_ang": 1.715, "bond_order": 0.66, "charge": -0.56, "hydrogen_bonds_accepted": 1, "angle_from_the_leaving_atom": 72}], "other_changing_bonds": [{"atoms": "Si7–O8", "length_ang": 2.572, "bond_order": 0.14}, {"atoms": "O8–O9", "length_ang": 1.607, "bond_order": 0.83}]}, {"point": "the products' complex", "molecules": "Si₄H₉O₃⁻ + SiH₄O + 3 H₂O", "free_energy_at_25_C_kJ_per_mol": {"ωB97M-V": -543.8, "PBE0-D3(BJ)": -519.6, "r²SCAN-D4": -536.9, "LC-ωPBE-D3(BJ)": -530.6, "ωB97M-V in C-PCM": -548.6}, "energy_without_thermal_terms_by_ωB97M-V_kJ_per_mol": -622.0, "centre": "Si3", "centre's_charge": 1.5, "centre's_neighbours": [{"atoms": "Si3–Si7", "group": "SiH₃(O), which leaves", "length_ang": 4.031, "bond_order": 0, "charge": 1.02}, {"atoms": "Si3–O2", "group": "O(Si)", "length_ang": 1.658, "bond_order": 0.68, "charge": -1.02, "hydrogen_bonds_accepted": 0}, {"atoms": "Si3–Si4", "group": "SiH₃", "length_ang": 2.341, "bond_order": 0.89, "charge": 0.29}, {"atoms": "Si3–O5", "group": "O(Si)", "length_ang": 1.655, "bond_order": 0.69, "charge": -1.01, "hydrogen_bonds_accepted": 0}, {"atoms": "Si3–O9", "group": "O", "length_ang": 1.596, "bond_order": 0.92, "charge": -1.01, "hydrogen_bonds_accepted": 3}]}], "barrier": {"at_25_C_kJ_per_mol": {"ωB97M-V": 36.9, "PBE0-D3(BJ)": 42.1, "r²SCAN-D4": 34.5, "LC-ωPBE-D3(BJ)": 50.5, "ωB97M-V in C-PCM": 33.6}, "range_over_the_methods_kJ_per_mol": 16.9, "that_range_as_percent_of_ωB97M-V's_barrier": 46, "by_ωB97M-V_it_runs": "from the separate reactants to held point 1", "its_parts_by_ωB97M-V_kJ_per_mol": {"energy_in_a_vacuum": -88.8, "the_continuum": 46.3, "zero_point_energy": 14.3, "thermal_enthalpy": -5.8, "minus_T_times_entropy": 70.8}, "the_same_rise_by_the_structures'_B3LYP-D4_kJ_per_mol": 42.9}, "rates": [{"celsius": 25, "barrier_by_ωB97M-V_kJ_per_mol": 36.9, "log10_of_the_rate_per_second_with_1_mol_per_L_of_etchant": {"ωB97M-V": 6.3, "PBE0-D3(BJ)": 5.4, "r²SCAN-D4": 6.7, "LC-ωPBE-D3(BJ)": 3.9, "ωB97M-V in C-PCM": 6.9}, "log10_of_the_dilute_rate_constant_from_the_separate_reactants_by_ωB97M-V_L_per_mol_s": 6.3}, {"celsius": 80, "barrier_by_ωB97M-V_kJ_per_mol": 49.1, "log10_of_the_rate_per_second_with_1_mol_per_L_of_etchant": {"ωB97M-V": 5.6, "PBE0-D3(BJ)": 4.8, "r²SCAN-D4": 6.0, "LC-ωPBE-D3(BJ)": 3.6, "ωB97M-V in C-PCM": 6.1}}], "net_reaction": {"about": "That bond's reaction with the neutral reagent, between separate molecules in the continuum with no explicit water, each at 1 mol/L but for water, which is pure. The path's own products may differ from these, as by taking up water. Against eight measured equilibria, ωB97M-V's net reactions are 28 kJ/mol (109%) too favourable for the four in which HF replaces a borate's OH, and 6 (47%) off on average for the rest.", "smiles": "OO + [SiH3]O[Si]([SiH3])([SiH3])O[SiH3] >> O + [SiH3]O[Si]([SiH3])(O[SiH3])O[SiH3]", "free_energy_at_25_C_kJ_per_mol": {"ωB97M-V": -549.4, "PBE0-D3(BJ)": -521.8, "r²SCAN-D4": -537.5, "LC-ωPBE-D3(BJ)": -537.9, "CCSD(T)": -558.3, "ωB97M-V in C-PCM": -550.9}, "energy_without_thermal_terms_by_ωB97M-V_kJ_per_mol": -566.6}, "other_saddles_or_held_points": {"about": "These are the structures' own B3LYP-D4 energies, with no thermal terms, above the reactants' complex. None is on the paths above.", "list": [{"between": ["intermediate 1", "an intermediate with the bond whole"], "is_a_saddle": true, "energy_kJ_per_mol": 5.9, "changing_bonds_ang": ["Si–O 2.94", "Si–O 2.23"]}, {"between": ["the reactants' complex", "an intermediate with the bond whole"], "is_a_saddle": true, "energy_kJ_per_mol": 6.9, "changing_bonds_ang": ["Si–O 2.48"]}]}, "starts_in_the_search": 8434, "doubts": ["Some of these results are doubtful; see the notes after them."], "series": ["Si–SiH₃, with SiH₃ or OSiH₃ on the centre, in which what changes is the number of OSiH₃ groups on the centre", "Si(OSiH₃)₂(SiH₃)–SiH₃ with each etchant"], "structures_ang": {"the separate cluster": ["Si -1.706 1.631 1.574", "O -1.235 0.445 0.529", "Si -0.069 -0.113 -0.492", "Si -0.745 -2.263 -1.166", "Si 0.263 1.429 -2.237", "O 1.358 -0.213 0.325", "Si 2.158 -0.848 1.620", "H -3.151 1.456 1.841", "H -0.941 1.516 2.838", "H -1.461 2.963 0.967", "H 0.276 -2.874 -2.057", "H -2.034 -2.189 -1.905", "H -0.927 -3.140 0.023", "H 0.695 2.743 -1.688", "H -0.995 1.623 -3.004", "H 1.313 0.931 -3.165", "H 1.735 -0.152 2.859", "H 1.857 -2.296 1.738", "H 3.609 -0.651 1.402"], "the reactants' complex": ["Si -0.741 -0.096 -2.481", "O -0.059 -0.161 -0.992", "Si 1.129 0.459 -0.020", "Si 0.665 2.602 0.792", "O 2.415 0.719 -1.075", "Si 3.421 -0.083 -2.095", "Si 1.850 -1.177 1.485", "O -0.957 0.349 2.965", "O -0.855 0.051 1.540", "O -2.974 1.201 0.513", "O -1.878 -2.329 1.237", "O -3.841 -1.269 -0.449", "H -1.427 -1.382 -2.741", "H 0.305 0.118 -3.515", "H -1.721 1.016 -2.553", "H -0.693 3.052 0.387", "H 1.633 3.606 0.262", "H 0.758 2.656 2.274", "H 3.342 0.522 -3.446", "H 3.041 -1.517 -2.180", "H 4.815 0.018 -1.599", "H 1.633 -0.762 2.900", "H 1.138 -2.464 1.265", "H 3.311 -1.455 1.352", "H -2.131 0.802 0.907", "H -2.664 1.858 -0.126", "H -3.626 -0.338 -0.212", "H -1.441 -1.421 1.367", "H -1.185 -2.888 0.857", "H -3.181 -1.774 0.077", "H -0.082 0.089 3.304"], "held point 1": ["Si 3.042 0.257 -2.839", "O 2.483 0.065 -1.307", "Si 1.128 0.014 -0.321", "Si -0.682 -0.563 -1.683", "O 1.032 1.584 0.246", "Si 1.949 2.945 0.030", "Si 1.774 -1.453 1.400", "O -0.992 1.097 2.034", "O -1.217 0.047 1.041", "O -3.656 0.671 0.354", "O -1.851 -2.100 2.359", "O -4.452 -1.831 1.343", "H 3.377 -1.066 -3.422", "H 4.262 1.098 -2.796", "H 2.018 0.918 -3.687", "H -0.194 -1.091 -2.994", "H -1.535 0.615 -1.987", "H -1.514 -1.631 -1.074", "H 2.094 3.245 -1.416", "H 3.294 2.766 0.627", "H 1.242 4.056 0.706", "H 1.421 -0.936 2.748", "H 1.122 -2.779 1.221", "H 3.248 -1.664 1.358", "H -3.684 0.813 -0.603", "H -2.688 0.447 0.564", "H -4.296 -0.952 0.928", "H -1.549 -1.268 1.854", "H -1.359 -2.833 1.961", "H -3.574 -2.041 1.735", "H -0.242 1.570 1.620"], "intermediate 1": ["Si 3.076 2.140 1.067", "O 1.936 1.146 0.484", "Si 0.233 0.588 0.511", "Si -0.228 2.288 -1.066", "O 0.737 -0.939 -0.071", "Si 2.291 -1.418 -0.381", "Si 0.077 0.728 2.865", "O -1.999 -0.863 1.307", "O -1.539 0.156 0.363", "O -1.138 -2.944 -0.219", "O -3.269 -0.144 -1.679", "O -2.512 -2.585 -2.604", "H 2.517 3.460 1.472", "H 4.107 2.382 0.020", "H 3.762 1.556 2.252", "H -1.620 2.447 -1.577", "H 0.164 3.610 -0.493", "H 0.642 2.087 -2.264", "H 2.166 -2.833 -0.823", "H 3.161 -1.398 0.819", "H 2.927 -0.658 -1.483", "H 0.466 -0.551 3.531", "H -1.262 1.106 3.399", "H 1.032 1.748 3.398", "H -1.805 -1.704 0.814", "H -1.617 -2.890 -1.079", "H -0.398 -2.302 -0.300", "H -3.151 0.601 -2.288", "H -2.607 0.011 -0.953", "H -2.845 -1.687 -2.344", "H -3.304 -3.138 -2.676"], "saddle 1": ["Si 0.366 -2.376 -2.041", "O -0.304 -1.331 -0.953", "Si 0.238 0.281 -0.536", "Si 1.493 -0.365 1.361", "O 1.168 0.444 -1.922", "Si 2.447 1.166 -2.644", "Si 0.395 2.709 0.074", "O -1.354 0.919 -0.521", "O -2.588 -0.040 -0.894", "O -1.476 -2.845 1.191", "O -2.651 1.284 1.937", "O -2.050 -1.047 3.247", "H 0.112 -1.954 -3.440", "H 1.829 -2.509 -1.829", "H -0.270 -3.697 -1.818", "H 1.892 -1.802 1.420", "H 0.736 -0.068 2.610", "H 2.747 0.440 1.433", "H 2.692 0.481 -3.936", "H 3.657 1.058 -1.791", "H 2.164 2.601 -2.897", "H -0.146 3.063 1.422", "H 1.848 3.082 0.133", "H -0.209 3.684 -0.883", "H -2.072 -0.859 -1.057", "H -1.680 -2.200 1.906", "H -2.257 2.049 2.383", "H -2.174 1.219 1.080", "H -2.256 -0.186 2.803", "H -1.203 -0.893 3.692", "H -1.094 -2.307 0.471"], "the products' complex": ["Si -3.000 -1.675 -0.451", "O -1.596 -1.221 0.275", "Si 0.044 -1.162 0.037", "Si 0.946 -3.249 0.596", "O 0.250 -0.973 -1.594", "Si 0.492 0.096 -2.819", "Si -2.072 2.268 0.091", "O -0.658 2.227 0.935", "O 0.674 0.043 0.871", "O 1.667 3.600 0.087", "O 1.800 -0.428 3.255", "O 2.971 1.109 0.025", "H -3.263 -0.837 -1.646", "H -4.101 -1.504 0.525", "H -2.925 -3.098 -0.868", "H 0.381 -4.334 -0.255", "H 2.425 -3.261 0.418", "H 0.659 -3.597 2.015", "H -0.733 0.174 -3.652", "H 1.617 -0.386 -3.656", "H 0.811 1.444 -2.293", "H -2.466 3.692 -0.031", "H -1.911 1.686 -1.266", "H -3.159 1.527 0.783", "H -0.133 1.344 0.941", "H 2.229 2.795 0.041", "H 0.803 3.244 0.383", "H 1.143 -0.900 3.787", "H 1.348 -0.266 2.381", "H 3.619 0.982 0.734", "H 2.138 0.664 0.353"]}, "notes_on_the_results": {"doubts": ["The highest point of the climb is held point 1, and no saddle, so the barrier is only a rough one."]}, "run_times": ["search by a learned potential (OrbMol-v2) plus a model of solvation (31 atoms): 712 s on 32 vCPUs (AMD EPYC).", "convergence of saddles, with the descents to their ends, by B3LYP-D4 in C-PCM water, in PySCF, 4 runs (31 atoms): 456 to 2,336 s each on 16 vCPUs (AMD EPYC).", "relaxation of the lowest candidates by B3LYP-D4 in C-PCM water, in PySCF, 3 runs (31 atoms): 609 to 772 s each on 16 vCPUs (AMD EPYC).", "vibrations by B3LYP-D4 in C-PCM water, in PySCF, 5 runs (31 atoms): 733 to 1,095 s each on 32 vCPUs (AMD EPYC, Intel Xeon).", "def2-TZVPD single points in PySCF, in four functionals in SMD water, and in ωB97M-V also in C-PCM and a vacuum, 7 runs (31 atoms): 659 to 822 s each on 8 vCPUs (AMD EPYC, Intel Xeon).", "search by a learned potential (OrbMol-v2) plus a model of solvation, 3 runs (12 to 20 atoms): 221 to 329 s each on 16 vCPUs (AMD EPYC, Intel Xeon).", "relaxation of the lowest candidates by B3LYP-D4 in C-PCM water, in PySCF, 2 runs (19 to 20 atoms): 238 to 324 s each on 8 vCPUs (AMD EPYC, Intel Xeon).", "vibrations by B3LYP-D4 in C-PCM water, in PySCF, 2 runs (19 to 20 atoms): 291 to 345 s each on 16 vCPUs (AMD EPYC).", "relaxation of the lowest candidates by B3LYP-D4 in C-PCM water, in PySCF, 3 runs (3 to 12 atoms): 17 to 139 s each on 4 vCPUs (AMD EPYC).", "vibrations by B3LYP-D4 in C-PCM water, in PySCF, 3 runs (3 to 12 atoms): 7 to 170 s each on 4 vCPUs (AMD EPYC).", "search by a learned potential (OrbMol-v2) plus a model of solvation, 2 runs (3 to 4 atoms): 10 to 60 s each on 4 vCPUs (AMD EPYC).", "def2-TZVPD single points in PySCF, in four functionals in SMD water, and in ωB97M-V also in C-PCM and a vacuum, 5 runs (3 to 20 atoms): 18 to 338 s each on 4 vCPUs (AMD EPYC, Intel Xeon)."]}